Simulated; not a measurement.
{"formula": "MgMnSnCl6", "space_group": "P-31c", "property": "refractive index and optical absorption", "method": {"name": "r²SCAN+U+rVV10 by independent particles, moved to HSE06's gap, without excitons, local fields, phonons or spin–orbit coupling", "program": "dft", "known_error": "We have no test on magnets, and in our tests on 54 other crystals with direct gaps over 1.2 eV, it missed the refractive index measured below the gap by 3% on average."}, "notes": ["In a magnet one shift for all transitions is crude, and those within an ion's own shell, which colour many such crystals, are missing.", "Spin–orbit coupling, which is left out, narrows the band gap by an estimated 0.21 eV, and may move the onsets by as much.", "The onsets share the error of HSE06's gap. We have no test on such salts of divalent manganese, and in our tests on ten ionic halides without moments, to which it gave 4 to 6 eV, HSE06 was 1.1 to 2.6 eV narrower than the measured band gap.", "Coordinates of k are in the reciprocal axes of the conventional cell.", "The remaining notes are on the crystal's structure and ground state.", "In our tests on five chlorides and bromides, the gap in r²SCAN with a U was up to 1.5 eV too narrow.", "With spin–orbit coupling a gap in r²SCAN+U+rVV10 is usually too narrow, so it needn't be nearer the real one than the gap without.", "r²SCAN+U+rVV10 can choose the wrong magnetic order, or give one to a crystal that really has none."], "values": {"refractive_index_at_long_wavelengths": 1.95, "electronic_permittivity": 3.79, "refractive_index_at_589_nm": 2.01, "birefringence_at_long_wavelengths": 0.001, "birefringence_at_589_nm": 0.003, "abbe_number": 20, "onset_of_direct_absorption_at_1_per_μm_eV": 4.19, "onset_above_band_gap_eV": 0.03, "onset_of_direct_absorption_at_10_per_μm_eV": 4.39, "direct_absorption_at_589_nm_per_μm": 0, "efficiency_of_an_ideal_solar_cell_0.5_μm_thick_by_direct_absorption_percent": 0.0}, "structure": {"cell": {"a": 6.478, "c": 12.157}, "sites": [["Mg", "2c", "1/3", "2/3", 0.25], ["Mn", "2d", "2/3", "1/3", 0.25], ["Sn", "2b", 0, 0, 0], ["Cl", "12i", 0.0039, 0.363, 0.1332]], "relaxed_in": "r²SCAN+U+rVV10 (U = 1.7 eV on Mn)", "starting_structure": "a calculated one from the Alexandria database"}, "ground_state": {"method": "r²SCAN+U+rVV10", "program": "dft", "energy_above_hull_meV_per_atom": 26, "magnetic_order": "antiferromagnetic"}, "notes_on_the_results": {"notes": ["Every transition is moved up by 0.60 eV, which makes the least direct gap 4.16 eV, as in HSE06. That is also its band gap, to within 0.02 eV.", "The transition across r²SCAN+U+rVV10's least direct gap, at a point near k = (0.33, 0.33, 0.39), is allowed: its Kane energy 2|p|²/m is 1.04 eV, as a mean over polarisations (1.6 across c and 0.00 along c).", "Some polarisation reaches 1 per μm at 4.17 eV, and at 4.40 eV all of them do, a spread of 0.23 eV. By axis, it is first reached at 4.17 eV across c and 4.40 eV along c.", "Up to 11 eV, the mean ε₂, smoothed by 0.1 eV, has peaks of 4.2 at 4.9 eV and 5.3 at 6.8 eV."]}, "run_times": {"this_property": ["HSE06 single point with band energies (18 atoms, 18 k-points, bands at 5 k-points, spin-polarised): 2.3 min on 16 vCPUs (Intel Xeon).", "r²SCAN+U+rVV10 single point with independent-particle optics (18 atoms, 108 k-points, 172 bands, k·p interpolation between the k-points, spin-polarised): 2.0 min on 16 vCPUs (Intel Xeon).", "r²SCAN+U+rVV10 single point with independent-particle optics (18 atoms, 108 k-points, 1 k-point for the optics, 51 empty bands, spin-polarised): 85 s on 16 vCPUs (Intel Xeon).", "Together these used 91 vCPU-minutes."]}}